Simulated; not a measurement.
{"step": "Hf(cyclo[CCHCHCHCH])CpCl* → HfCpCl* + cyclo[CCHCHCHCH]*", "abbreviations": {"Cp": "cyclopentadienyl, C5H5"}, "face": "HfN(100)", "about": "Part of a network of reactions for the thermal atomic layer deposition of HfN on itself. The slab was cut from the crystal at rev-vdW-DF2's lattice (a = 4.529 Å), and is 6.9 Å thick, with its lowest 50% of atoms held and Hf and N outermost. In rev-vdW-DF2 it had the lowest surface energy of 6 endings with the film's own formula, of 6 low-index faces that aren't polar, each in its smallest cell. In rev-vdW-DF2's tests of this slab with Cl, CO and an adatom, a finer k-mesh than the energies' moved an energy of adsorption by up to 0.02 eV (1.1%), a wider cell (where the site was the same) by 0.01 eV (0.6%), and more held layers by 0.07 eV (3.0%), where the percentages are of those energies' mean size. Its low work function can bring the program's warning of density in the vacuum, but 7.5 Å more vacuum moved the energies of NH₃, NH₂ and Br by at most 0.001 eV (0.1% of their binding). Vibrations are taken on a rigid slab, so by the reduced mass the stretch of a bond to one of its N, other than H's, can be a quarter or more too low.", "method": "Plane-wave PAW DFT in our DFT code. rev-vdW-DF2 made the structures and vibrations, from starts that learned potentials proposed, and r²SCAN+rVV10, optB88-vdW and RPBE are single points on those structures. optB88-vdW is close kin to rev-vdW-DF2, so their agreement shows little, and RPBE has no dispersion, so it binds large fragments too weakly. A star marks what is adsorbed. Each fragment is alone in its cell on a clean face, where a film that grows is crowded and rough. Energies are electronic, with no zero-point energy unless they say so. The slab is Hf60N60, with its lowest 60 atoms held, in a cell of 1.54 nm² by 25 Å, with a dipole correction. Its k-mesh is 2×2 shifted for structures and 3×3 shifted for energies, which are extrapolated from a Gaussian smearing of 0.2 eV. Each energy had a search for lower electronic states. rev-vdW-DF2's also tested for a magnet, and the other methods have spin only where it found one. Wavenumbers are with the slab held still, so by the reduced mass the stretch of a bond to one of its atoms is too low, by up to about half where that atom is much the lighter. Reactants and products are each at their lowest found, and apart, from runs that aren't among those timed here. Atoms count as bonded within 1.22 times the sum of their covalent radii plus 0.1 Å, and hollows of different stacking aren't told apart.", "search": "The learned potential PET-MAD began 32 scans, and refined the lowest, which it also tried at 24 other places. Another learned potential climbed from 32 copies of the lowest tops. DFT tried 1 of the lowest paths, and a lower one may exist. Moves between sites and conformers are taken to be faster than the step. One calculator jumped between all these structures, which is the likely cause of any warning on its trajectory's energy.", "known_errors": ["Against 15 barriers of small molecules on Ru, Rh, Ir and NiAl, derived from measurements (three are those of functionals that match molecular beams, one of them RPBE), the mean absolute error was 0.41 eV (46% of the mean size) in rev-vdW-DF2, 0.50 (55%) in r²SCAN+rVV10, 0.35 (39%) in optB88-vdW and 0.16 (18%) in RPBE. On average rev-vdW-DF2 put the 7 from the gas 0.56 eV (77%) too low, the 5 splittings on the surface 0.29 eV (31%) too low and the 3 recombinations 0.28 eV (22%) too high. In rev-vdW-DF2, 29 differences between them of over 0.2 eV (0.87 on average) were 58% off, and 86% had the right sign. So rev-vdW-DF2 missed our pass mark (0.2 eV and 25%, with differences under 50% off and 85% right in sign). RPBE met it. Trends between faces are barely tested. No measured case had a halogen, a precursor or a large ligand, or was on Mo or a silicide.", "In all 26 whole reactions that were checked against tabulated enthalpies (of metal halides, carbonyls and RuO₄), all four methods put the way from the gaseous precursor to the film too far uphill, by a mean 1.6 to 1.9 eV a molecule (47% to 57% of the mean size). Their spread doesn't show this error, and how it's shared among the steps is unknown.", "A random 162 steps were searched again on PET-MAD alone, about three times as hard and from another seed. In rev-vdW-DF2 its top was over 0.1 eV lower (about 14% of a typical barrier) in 24, and that much higher in 11. Only 10 of the lower ones were converged saddles that lead to the products, and those were at most 0.5 eV lower.", "As a test of the program alone, VASP made r²SCAN+rVV10 single points on the same structures for 1099 steps of smaller fragments without spin. Its barriers differed from our DFT code's by a mean 0.004 eV (0.6% of their mean size), and by at most 0.03."], "outcome": "The top is a saddle that was converged on DFT's forces, with a negative curvature along its mode. DFT relaxations from its two sides gave the structures before and after it. Those could stop at 0.05 eV/Å, so either may be a shelf and no true minimum.", "top_above_the_reactants_eV": {"rev-vdW-DF2": 1.29, "r²SCAN+rVV10": 1.16, "optB88-vdW": 1.25, "RPBE": 1.36, "range": "0.20 eV, 16% of their mean size (0.13 eV without RPBE)"}, "reaction_energy_eV": {"rev-vdW-DF2": 0.8, "r²SCAN+rVV10": 0.67, "optB88-vdW": 0.74, "RPBE": 0.67, "range": "0.13 eV, 18% of their mean size (0.13 eV without RPBE)", "signs": "agree"}, "rates": {"about": "By transition-state theory, at kT/h over the highest in free energy of the top and the two sides, with no tunnelling, diffusion or count of equivalent paths. Where two fragments meet, a constant is per site, and is to be multiplied by both coverages. The adsorbate's atoms vibrate harmonically on a rigid slab, with imaginary modes and those under 50 cm⁻¹ raised to that, which understates the entropy of what is loosely bound.", "°C": [200, 300, 400], "forward": {"rev-vdW-DF2_zero_point_change_to_the_top_eV": -0.04, "rev-vdW-DF2_prefactor_over_the_top_at_300_°C_per_s": "1.8e+12", "log10_rate_constant_per_s": {"rev-vdW-DF2": [-1.1, 1.3, 2.9], "r²SCAN+rVV10": [0.3, 2.4, 3.9], "optB88-vdW": [-0.6, 1.6, 3.2], "RPBE": [-1.8, 0.7, 2.4], "range": [2.1, 1.7, 1.5], "range_without_RPBE": [1.4, 1.1, 1.0]}}, "backward": {"rev-vdW-DF2_zero_point_change_to_the_top_eV": -0.02, "rev-vdW-DF2_prefactor_over_the_top_at_300_°C_per_s": "1.5e+12", "log10_rate_constant_per_s": {"rev-vdW-DF2": [7.1, 8.0, 8.6], "r²SCAN+rVV10": [7.0, 7.9, 8.6], "optB88-vdW": [6.9, 7.8, 8.4], "RPBE": [5.0, 6.3, 7.2], "range": [2.1, 1.7, 1.4], "range_without_RPBE": [0.2, 0.2, 0.2]}}}, "in_rev-vdW-DF2": {"apart": {"Hf(cyclo[CCHCHCHCH])CpCl*": "Hf to 4 Hf and 1 N; C to 1 Hf (×2); Cl to 1 Hf", "HfCpCl*": "Hf to 4 Hf and 1 N; C to 1 Hf; Cl to 1 Hf", "cyclo[CCHCHCHCH]*": "C to 1 Hf (×3)"}, "along_the_path": {"before": {"eV_against_the_top_on_the_structures_mesh": -1.28, "parting_Hf1–C12_Å": 2.31, "bonded": "Hf to 4 Hf and 1 N; C to 1 Hf (×2); Cl to 1 Hf"}, "top": {"eV_against_the_top_on_the_structures_mesh": 0.0, "parting_Hf1–C12_Å": 4.12, "bonded": "Hf to 4 Hf and 1 N; C to 1 Hf (×5); C to 2 Hf; Cl to 1 Hf"}, "after": {"eV_against_the_top_on_the_structures_mesh": -0.3, "parting_Hf1–C12_Å": 5.02, "bonded": "Hf to 4 Hf and 1 N; C to 1 Hf (×5); Cl to 1 Hf"}}, "at_the_top": {"bonds_to_the_slab_Å": {"Hf1–N(s)": [2.14], "Hf1–Hf(s)": [3.06, 3.1, 3.17, 3.19], "C2–Hf(s)": [2.73], "C12–Hf(s)": [2.46, 2.55], "C13–Hf(s)": [2.59], "C15–Hf(s)": [2.77], "C17–Hf(s)": [2.64], "C19–Hf(s)": [2.58], "Cl21–Hf(s)": [2.63]}, "own_bonds_Å": {"Hf1–C2": 2.42, "Hf1–C4": 2.46, "C2–C4": 1.44, "Hf1–C6": 2.52, "C4–C6": 1.42, "Hf1–C8": 2.54, "C6–C8": 1.42, "Hf1–C10": 2.48, "C2–C10": 1.44, "C8–C10": 1.41, "C12–C13": 1.45, "C13–C15": 1.42, "C15–C17": 1.43, "C12–C19": 1.44, "C17–C19": 1.43, "Hf1–Cl21": 2.48}, "bader_charge_e": -1.46, "bader_charges_e": {"Hf1": 1.24, "C2": -0.33, "C4": -0.17, "C6": -0.14, "C8": -0.14, "C10": -0.15, "C12": -0.47, "C13": -0.22, "C15": -0.19, "C17": -0.22, "C19": -0.22, "Cl21": -0.73}, "work_function_eV": {"clean": 2.87, "with_it": 3.3}, "d_band_centre_of_the_bonded_atoms_when_clean_eV": 1.44, "largest_move_of_a_slab_atom_Å": 0.32, "wavenumbers_cm-1": "7i 57 69 80 87 108 108 118 141 148 179 221 252 264 266 276 307 310 567 587 588 612 693 701 737 742 759 766 785 790 812 824 826 866 869 965 970 984 988 1020 1042 1054 1059 1095 1114 1232 1241 1297 1318 1340 1349 1361 1401 1412 2947 2959 3007 3042 3058 3103 3120 3133 3147", "structure_Å": "Hf1 0.00 0.00 2.10; C2 -1.20 -2.01 2.68; H3 -1.71 -2.80 2.09; C4 -1.89 -0.94 3.36; H5 -2.89 -0.57 3.13; C6 -1.02 -0.45 4.36; H7 -1.24 0.39 5.02; C8 0.19 -1.20 4.33; H9 1.06 -1.03 4.96; C10 0.09 -2.16 3.30; H11 0.83 -2.92 3.05; C12 -3.88 1.41 2.05; C13 -2.99 2.53 2.28; H14 -1.90 2.45 2.42; C15 -3.73 3.73 2.48; H16 -3.34 4.67 2.87; C17 -5.12 3.38 2.46; H18 -5.91 4.00 2.89; C19 -5.19 1.97 2.24; H20 -6.12 1.39 2.34; Cl21 1.17 2.14 2.60; Hf(s) -2.17 1.31 0.15; Hf(s) -1.28 -1.84 -0.05; Hf(s) 1.91 -1.08 -0.04; Hf(s) 1.05 2.09 -0.03; N(s) -0.11 0.15 -0.03; Hf(s) -5.10 0.56 0.08; Hf(s) -2.85 4.39 -0.06; Hf(s) -5.93 3.62 -0.05"}}, "notes": ["Whatever has over nine atoms other than H is in a wider cell than the rest. Each energy is taken against its own cell's clean slab."], "run_times": ["a search for a fragment's poses with the learned potential PET-MAD (141 atoms): 1,433 s on 16 vCPUs (AMD EPYC).", "a search for a step's saddles with the learned potential PET-MAD (141 atoms): 2,154 s on 16 vCPUs (AMD EPYC).", "rev-vdW-DF2 search for a saddle and its ends in our DFT code, with the learned potential PET-MAD choosing the steps (141 atoms): 3,081 s on 16 vCPUs (Intel Xeon).", "rev-vdW-DF2 relaxation of a slab in our DFT code (120 atoms): 125 s on 16 vCPUs (AMD EPYC).", "a run of our DFT code that needed more memory, 2 runs (120 to 141 atoms): 206 to 1,107 s each on 16 vCPUs (AMD EPYC, Intel Xeon).", "rev-vdW-DF2 single point on a slab in our DFT code, with a search for lower electronic states, 2 runs (120 to 141 atoms): 619 to 928 s each on 32 vCPUs (AMD EPYC).", "r²SCAN+rVV10 single point on a slab in our DFT code, with a search for lower electronic states, 2 runs (120 to 141 atoms): 670 to 899 s each on 16 vCPUs (Intel Xeon).", "optB88-vdW single point on a slab in our DFT code, with a search for lower electronic states, 2 runs (120 to 141 atoms): 219 to 223 s each on 16 vCPUs (AMD EPYC, Intel Xeon).", "RPBE single point on a slab in our DFT code, with a search for lower electronic states, 2 runs (120 to 141 atoms): 162 to 208 s each on 16 vCPUs (AMD EPYC).", "rev-vdW-DF2 single point on a slab in our DFT code, with a search for lower electronic states (120 atoms): 70 s on 16 vCPUs (AMD EPYC).", "searches for saddles and their ends with a learned potential, and not DFT (141 atoms): 13 s on one shared H100.", "rev-vdW-DF2 force constants of an adsorbate by finite differences in our DFT code, 4 runs (141 atoms): 1,400 to 1,826 s each on 16 vCPUs (AMD EPYC, Intel Xeon)."]}